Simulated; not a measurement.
{"formula": "CaFe4Sb12", "space_group": "Im-3", "property": "altermagnetism and spin splitting", "method": {"name": "r²SCAN", "program": "dft", "known_error": "Its classing of a given order agreed with a second analysis for all 137 antiferromagnets in our tests, so it is as sure as the calculated order and structure."}, "notes": ["In the calculated order, spins are opposed in all of the Fe–Fe pairs at 4.60 Å and in none at 6.50 Å. The real crystal's pattern can be another.", "The values leave out spin–orbit coupling.", "The remaining notes are on the crystal's structure and ground state.", "r²SCAN puts the magnetic metals Cr, Fe and Co too low in energy beside many of their compounds, so one that has been made can seem unstable, most of all where that element is among its competing phases.", "r²SCAN can give a metal moments that are too large, or that the real one lacks, and can choose the wrong order."], "structure": {"cell": {"a": 9.199}, "sites": [["Ca", "2a", 0, 0, 0], ["Fe", "8c", 0.25, 0.25, 0.25], ["Sb", "24g", 0, 0.1598, 0.3364]], "relaxed_in": "r²SCAN", "starting_structure": "a calculated one from the Materials Project"}, "values": {"is_altermagnet": false, "largest_spin_moment_within_a_sphere_μB": 1.45, "best_other_order_less_best_altermagnet_meV_per_magnetic_atom": -20}, "ground_state": {"method": "r²SCAN", "program": "dft", "energy_above_hull_meV_per_atom": 47, "magnetic_order": "antiferromagnetic"}, "notes_on_the_results": {"notes": ["It isn't an altermagnet, since a translation takes one spin's atoms to the other's, which makes the two spins' bands the same at every k-point. Of the orders that were searched, the best altermagnet lies 20 meV per Fe higher. That compares the best order of each sort on the structure and k-points of the search's rougher runs, and so leaves out what each gains by relaxing."]}}